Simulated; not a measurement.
{"formula": "Ti(SO4)2", "space_group": "R3", "property": "lattice thermal conductivity", "of": {"temperature_K": 600}, "method": {"name": "the phonons' Boltzmann equation with three-phonon, four-phonon and isotope scattering, and wave-like tunnelling between branches, on forces from r²SCAN", "program": "The DFT code, phono3py 4.13 and FourPhonon 1.3, with our own scripts for the force constants", "known_error": "In our tests near 300 K, some in PBEsol, crystals that were too anharmonic for this method or had imaginary modes came out at 0.3 to 4 times the measured value."}, "notes": ["The crystal is taken as perfectly ordered, and any mixing of its elements on one kind of site, as in a solid solution, would usually lower the conductivity, and greatly if their masses differ widely.", "An element's sites are numbered in the order in which the structure lists them.", "Wavevectors q are in the reciprocal axes of the conventional cell.", "The remaining notes are on the crystal's structure and ground state.", "The gap in r²SCAN is typically 20 to 30% too narrow, by our tests."], "caution": "Some of these results are doubtful; see the notes after them.", "values": {"conductivity_W_per_m_K": null}, "structure": {"cell": {"a": 8.244, "c": 22.873}, "sites": [["Ti", "3a", 0, 0, 0], ["Ti", "3a", 0, 0, 0.1995], ["Ti", "3a", 0, 0, 0.5015], ["S", "9b", 0.0056, 0.2969, 0.1027], ["S", "9b", 0.0532, 0.6666, 0.2694], ["O", "9b", 0.0341, 0.2103, 0.0486], ["O", "9b", 0.0421, 0.8291, 0.2441], ["O", "9b", 0.0787, 0.8602, 0.5539], ["O", "9b", 0.1491, 0.6715, 0.6147], ["O", "9b", 0.1522, 0.4447, 0.4281], ["O", "9b", 0.1689, 0.7233, 0.3194], ["O", "9b", 0.1857, 0.4518, 0.8153], ["O", "9b", 0.2016, 0.4422, 0.1217]], "relaxed_in": "r²SCAN", "starting_structure": "a calculated one from the Materials Project"}, "ground_state": {"method": "r²SCAN", "program": "dft", "energy_above_hull_meV_per_atom": 22, "magnetic_order": "none"}, "notes_on_the_results": {"notes": ["The conductivity isn't settled, since at 600 K the calculated widths of its phonons are on average 25.7% of their frequencies, counting none as over 100%, and we trust this perturbation theory only up to 8%. Without four-phonon scattering, whose calculated rates are unsure once they are so high, the mean width would be 8.7%. The fitted force constants give no imaginary phonon.", "The solution itself came to 1.24 W/(m K), as a mean over directions. That and the figures below may be far off, and count as no values. In our tests, crystals that were too anharmonic mostly came out at 0.4 to 0.9 times their measured conductivities, but CuI at 4 times. The force constants were fitted to the forces in 92 randomly displaced supercells, with Born charges found by perturbation theory with r²SCAN.", "By direction, the solution came to 1.21 W/(m K) in the plane of a and b, and 1.28 along c.", "The heat capacity is 2.59 MJ/(m³ K). In displacements as large as classical thermal motion's, the cubic forces are 19% of the harmonic ones. The strongest bonds set that figure, which says little of a loosely held atom. Over all the modes, most of which carry little heat, the phonons' widths are on average 25.7% of their frequencies, and would be 8.7% without four-phonon scattering. Four-phonon collisions make 42% of the scattering of those that carry the heat.", "Half of the heat is carried by phonons below 310 cm⁻¹, and nine tenths below 483, in a spectrum that reaches 1402 and whose widest gap runs from 672 to 886. Half is carried by free paths of over 0.23 nm, in modes that hold 5.4% of the heat capacity. Half is carried by phonons that are faster than 1.4 km/s, and half by those that live longer than 0.18 ps. These medians follow whichever modes still carry the heat, so more scattering can raise them.", "By frequency, in steps of 100 cm⁻¹ from zero, the shares of the heat are 27, 8, 11, 33, 11, 4 and 3%, with 2% above 700. By branch, counted from the lowest at each wavevector, the first 6 carry 6, 11, 4, 1, 1 and 1%, and the other 93 together 75%.", "These are the 8 modes with the largest shares of the heat on this mesh of 225 wavevectors, each with its number of equivalent wavevectors, its frequency, speed and lifetime, and their joint share: branch 2 at q = (0, 0, 1/3), ×2, 14 cm⁻¹, 3.2 km/s, 2.1 ps, 2.6%; branch 2 at q = (0, 1/5, 1/3), ×6, 30 cm⁻¹, 2.7 km/s, 0.49 ps, 2.3%; branch 2 at q = (1/5, 0, 0), ×6, 31 cm⁻¹, 3.0 km/s, 0.27 ps, 1.9%; branch 3 at q = (1/5, 0, 0), ×6, 39 cm⁻¹, 3.0 km/s, 0.14 ps, 1.1%; branch 2 at q = (0, 1/5, 2/3), ×6, 36 cm⁻¹, 2.2 km/s, 0.40 ps, 1.0%; branch 1 at q = (1/5, 0, 0), ×6, 26 cm⁻¹, 2.5 km/s, 0.19 ps, 1.0%; branch 3 at q = (0, 1/5, 1/3), ×6, 45 cm⁻¹, 3.1 km/s, 0.13 ps, 0.8%; branch 2 at q = (1/5, 0, 1/3), ×6, 35 cm⁻¹, 2.6 km/s, 0.18 ps, 0.8%. The modes nearest Γ also stand for the longer waves that the mesh misses, so their shares, and those of the lowest frequencies, depend on the mesh. The four-phonon rates are sampled at random, so the lifetime and share of a mode that is scattered mostly that way can be far off.", "It would be 8% higher without four-phonon scattering, the same with one isotope of each element, and the same by relaxation times. Tunnelling between modes gives 95% of it, or 1.2 W/(m K), which is left out of the shares of the heat above. In grains of 100 nm, whose walls scatter every phonon, it is 1.24 W/(m K), or 100% as much. That includes 1.2 W/(m K) of tunnelling, which was calculated again with the walls' scattering added to the modes' widths. Of the heat in those grains, tunnelling aside, half is carried below 310 cm⁻¹ and nine tenths below 483, and the lowest three branches carry 21%. With tunnelling, the conductivity within such a grain is 1.21 W/(m K) along a, 1.21 along b and 1.28 along c. Tunnelling isn't calculated again for the mean values without four-phonon scattering and with one isotope of each element, but is held at 1.2 W/(m K).", "By the fitted force constants, the lowest optical mode at Γ is 59 cm⁻¹, with 90% of its kinetic energy on O (17% on O1 and 15% on O7); and the lowest mode of the waves that double the cell, at q = (1/2, 0, 1/2), is 24 cm⁻¹, with 76% of its kinetic energy on O (19% on O6 and 18% on O4) and 17% on S. Under 40 cm⁻¹ the fit can be off by tens of cm⁻¹, and can hide a weak instability. A mode can be low because its atoms are heavy, so these shares needn't show which atom is held most loosely.", "At 600 K its phonons are strongly damped. Heat then also shifts their frequencies, which is left out, and can change the value by a third or more. The widths and the four-phonon share may be too high, and the conductivity too low, since the crystal has stiff bonds, with phonons up to 1402 cm⁻¹, and where such bonds swing, as in a molecular ion, this method can overstate four-phonon scattering.", "A separate calculation of its harmonic spectrum, by frozen waves, found no imaginary mode at its own wavevectors.", "The remaining notes are on the crystal's structure and ground state.", "The crystal lies 22 meV per atom above another structure of this formula, one from our own calculations in space group P-3."]}, "run_times": {"this_property": ["Drawing of randomly displaced supercells: 6 s on 4 vCPUs (AMD EPYC).", "r²SCAN single point, 96 runs: from 5 s (99 atoms, 2 k-points) to 83 s (165 atoms, 4 k-points) on 16 vCPUs, summing to 34 min.", "r²SCAN DFPT permittivity and Born charges with their ground state (33 atoms, 50 k-points, further k-points of its own for the field's response): 43 s on 16 vCPUs (Intel Xeon).", "phono3py and FourPhonon, phonon Boltzmann transport with three-phonon scattering and randomly sampled four-phonon processes, after a fit of force constants to given forces (33 atoms, 225 three-phonon q-points): 18 min on 16 vCPUs (AMD EPYC).", "Together these used 14 vCPU-hours."]}}